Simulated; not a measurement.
{"material": "amorphous Sc₂Zr₂O₇ on monolayer WSe₂", "family": "amorphous insulators on monolayer channels", "design": {"channel": "WSe2", "host": "Sc", "guest": "Zr", "share": 0.5, "nitrogen": 0}, "what": "one periodic stack of amorphous Sc₂Zr₂O₇ and monolayer WSe₂, with two interfaces", "formula": "Sc22W12Zr22H8O81Se24", "method": "A stack is periodic, with one perfect trigonal prismatic sheet of 12 formula units between the two faces of a film of the insulator. The film was melted and quenched alone by the learned potential PET-MAD, with every mass set to 25 u, and four hydrogens on each face, which extra anions balance (two H₂O in an oxide). Restraints kept it within 21 Å, the anions apart, and each hydrogen on an anion near its face. That potential, with D3's dispersion, laid the sheet on the film and set the stack's height. Then r²SCAN+rVV10 relaxed its atoms for up to about eight steps at Γ, and r²SCAN at one other k-point lined up the sheet and the film's middle by the potentials at their atoms. The insulator's edges are medians over 6 cells of the glass alone, which PET-MAD quenched and r²SCAN relaxed. They are from PBE0 with 1/ε∞ of exact exchange, in one snapshot of PET-MAD's zero-point and 300 K vibrations. The sheet is cut from the 2H crystal, as r²SCAN+rVV10 relaxes that. Its edges are the free sheet's in HSE06, each moved as spin–orbit coupling moves r²SCAN's. The code is our DFT code, but for the crystal, the spin–orbit shifts and the glass's ε∞, which are VASP's.", "check_against_measurements": {"summary": "This method failed its check, against 20 barriers for holes by photoemission on MoS₂ and WS₂ of one or more layers. A change of insulator was 1.31 eV off (root mean square), where 0.5 was allowed and predicting no change gives 1.28. The values were 1.0 eV off, and the worst, one each of TiO₂ and ZnO, 2.5 eV. Three changes of channel on silica were 0.95 eV off, against 0.57. Six conduction edges by internal photoemission were from 0.4 eV too low to 1.4 eV too high. These figures are from before hydrogen was tethered to the anions in the melt. The channel's gap, which the barrier for electrons subtracts, is unchecked, as are the density, the permittivity and the bonds.", "properties": {}}, "caveats": ["The barriers rest on the dipoles of the film's faces, which the potential and the assumed amount of hydrogen set, and the standard errors leave that out. The potential feels no long-range field, and nothing keeps a film unpolarised. So a stack's barriers are for the film's middle, between faces whose own can differ by 2 eV. An insulator that is grown on a sheet may meet it quite differently, and its screening of the sheet's gap isn't included.", "A stack has a gap if r²SCAN gives it over 0.3 eV at its one k-point. The others are averaged in, and the mean is unsound if they are the majority.", "By our own rule, a cell is partly crystallised if its cations' strongest Bragg peak is over half a perfect crystal's. Glassy ones have 0.15 to 0.4 of it, and some lie between.", "The hybrid's gaps of these glasses can miss those of real films by about 2 eV either way. Silica's is 9.9 eV against a measured 8.9 (Afanas'ev and Stesmans, 2000).", "The quick quench leaves defects in some films, such as molecules of water, or silicon with under four anions."], "this_stack": {"electron_barrier_ev": 1.68, "hole_barrier_ev": 2.354, "r2scan_gap_at_one_k_point_ev": 2.271}, "mean_of_all_stacks": {"electron_barrier_ev": 1.65, "hole_barrier_ev": 2.384, "percent_with_a_gap": 100.0}, "partly_crystallised": false, "strongest_bragg_peak_of_the_cations": 0.391, "closest_pair_across_without_hydrogen": {"atoms": "Se–O", "angstrom": 2.82}, "hydrogens_on_no_anion": 0, "oxygens_with_two_or_more_hydrogens": 1, "quench_ps": 14.7, "structure_from_learned_potential": {"lattice_angstrom": [[11.424, 0.0, 0.0], [-5.712, 9.894, 0.0], [0.0, 0.0, 24.519]], "sites_fractional": [["W", 0.1672, 0.6696, 0.0644], ["Se", 0.8348, 0.3391, 0.9958], ["Se", 0.835, 0.3383, 0.1316], ["W", 0.3352, 0.0053, 0.0636], ["Se", 0.0017, 0.6708, 0.9963], ["Se", 0.0019, 0.672, 0.1321], ["W", 0.1681, 0.1717, 0.0635], ["Se", 0.834, 0.8372, 0.9964], ["Se", 0.8364, 0.8401, 0.1321], ["W", 0.3349, 0.5045, 0.0644], ["Se", 0.0011, 0.1715, 0.9957], ["Se", 0.001, 0.1723, 0.1307], ["W", 0.5026, 0.8374, 0.0641], ["Se", 0.1691, 0.505, 0.996], ["Se", 0.1674, 0.5036, 0.1322], ["W", 0.502, 0.3394, 0.0643], ["Se", 0.1681, 0.0042, 0.9957], ["Se", 0.1687, 0.0045, 0.1299], ["W", 0.6679, 0.6712, 0.0648], ["Se", 0.3357, 0.3388, 0.9962], ["Se", 0.3336, 0.3367, 0.1322], ["W", 0.834, 0.0051, 0.0636], ["Se", 0.502, 0.6706, 0.9965], ["Se", 0.501, 0.6713, 0.1324], ["W", 0.6681, 0.1721, 0.0635], ["Se", 0.3356, 0.8375, 0.9978], ["Se", 0.3349, 0.838, 0.1315], ["W", 0.8348, 0.5052, 0.0643], ["Se", 0.5015, 0.1726, 0.996], ["Se", 0.5007, 0.1712, 0.1315], ["W", 0.0013, 0.8374, 0.0637], ["Se", 0.6686, 0.5057, 0.9966], ["Se", 0.6684, 0.5048, 0.1328], ["W", 0.0013, 0.3389, 0.0634], ["Se", 0.6675, 0.0045, 0.9958], ["Se", 0.6677, 0.0056, 0.1312], ["Sc", 0.4311, 0.443, 0.3185], ["Zr", 0.1649, 0.9109, 0.701], ["O", 0.1874, 0.1344, 0.4213], ["Zr", 0.0781, 0.5921, 0.7046], ["O", 0.2215, 0.7776, 0.6634], ["Sc", 0.1604, 0.5128, 0.4773], ["O", 0.6632, 0.917, 0.5793], ["O", 0.4965, 0.0429, 0.5549], ["O", 0.4036, 0.5594, 0.587], ["O", 0.2228, 0.9038, 0.5649], ["Zr", 0.7295, 0.0104, 0.6554], ["O", 0.5305, 0.4677, 0.5092], ["O", 0.0857, 0.7414, 0.7565], ["Sc", 0.9666, 0.6718, 0.463], ["Zr", 0.3591, 0.9073, 0.4934], ["O", 0.4362, 0.4324, 0.4027], ["O", 0.2212, 0.7686, 0.8767], ["O", 0.3678, 0.6201, 0.4641], ["O", 0.362, 0.1992, 0.5378], ["O", 0.2934, 0.5139, 0.3363], ["O", 0.1085, 0.098, 0.2265], ["O", 0.9606, 0.1358, 0.3312], ["O", 0.3861, 0.0546, 0.67], ["O", 0.2857, 0.9657, 0.2366], ["O", 0.5359, 0.8916, 0.4931], ["O", 0.9557, 0.8136, 0.411], ["O", 0.5186, 0.9201, 0.6772], ["O", 0.8112, 0.1844, 0.5974], ["Zr", 0.0249, 0.5431, 0.3398], ["O", 0.7294, 0.3571, 0.5266], ["O", 0.8049, 0.816, 0.2908], ["O", 0.0834, 0.3366, 0.4297], ["Zr", 0.0352, 0.2131, 0.4952], ["O", 0.2416, 0.2634, 0.7288], ["Sc", 0.3727, 0.3736, 0.5642], ["O", 0.5361, 0.3507, 0.294], ["Zr", 0.5199, 0.0695, 0.7332], ["Zr", 0.7062, 0.427, 0.6876], ["O", 0.0492, 0.3421, 0.7973], ["Zr", 0.1688, 0.9564, 0.3996], ["O", 0.3333, 0.7584, 0.5549], ["O", 0.8175, 0.0232, 0.4853], ["Sc", 0.1295, 0.3164, 0.3512], ["O", 0.5378, 0.6288, 0.2699], ["O", 0.7068, 0.5991, 0.3649], ["O", 0.2469, 0.3195, 0.499], ["O", 0.4379, 0.81, 0.3013], ["O", 0.2392, 0.6354, 0.7572], ["O", 0.7001, 0.1696, 0.6924], ["Sc", 0.4735, 0.7475, 0.7326], ["Zr", 0.0723, 0.1429, 0.6837], ["O", 0.6855, 0.9968, 0.3552], ["O", 0.0253, 0.0407, 0.5309], ["Sc", 0.2097, 0.4692, 0.624], ["O", 0.1648, 0.6034, 0.4045], ["O", 0.1069, 0.7666, 0.3403], ["O", 0.6579, 0.1887, 0.2527], ["Zr", 0.95, 0.0155, 0.2723], ["O", 0.1671, 0.8261, 0.4593], ["O", 0.8759, 0.2688, 0.4966], ["O", 0.1868, 0.0682, 0.6477], ["O", 0.4652, 0.8887, 0.7817], ["Sc", 0.0709, 0.7145, 0.5861], ["O", 0.9932, 0.7595, 0.6539], ["Sc", 0.4868, 0.7189, 0.5345], ["O", 0.2591, 0.2712, 0.3109], ["Zr", 0.9067, 0.3873, 0.5674], ["Sc", 0.3794, 0.2359, 0.6801], ["Zr", 0.2616, 0.8033, 0.8001], ["O", 0.3027, 0.9837, 0.767], ["O", 0.3733, 0.5683, 0.6883], ["O", 0.1669, 0.6419, 0.2712], ["O", 0.7614, 0.0078, 0.2558], ["Zr", 0.6851, 0.0876, 0.5316], ["O", 0.5689, 0.3003, 0.418], ["Zr", 0.3756, 0.2595, 0.4551], ["Zr", 0.6071, 0.5906, 0.4354], ["O", 0.5404, 0.2726, 0.7263], ["O", 0.0953, 0.4056, 0.697], ["O", 0.9179, 0.7233, 0.5407], ["O", 0.8027, 0.4758, 0.6142], ["O", 0.712, 0.2506, 0.3557], ["O", 0.3315, 0.0262, 0.3412], ["O", 0.4199, 0.8783, 0.407], ["Zr", 0.9012, 0.74, 0.3352], ["O", 0.8875, 0.9652, 0.6293], ["O", 0.4361, 0.5886, 0.7895], ["O", 0.064, 0.5405, 0.6216], ["O", 0.2083, 0.2898, 0.621], ["O", 0.5772, 0.7417, 0.3818], ["Sc", 0.1891, 0.0572, 0.5655], ["Sc", 0.2496, 0.1066, 0.2763], ["O", 0.8712, 0.5603, 0.3026], ["Zr", 0.6282, 0.8384, 0.299], ["Sc", 0.5538, 0.5991, 0.6523], ["O", 0.091, 0.3823, 0.5495], ["O", 0.7594, 0.5694, 0.468], ["O", 0.0127, 0.9549, 0.7223], ["Sc", 0.7585, 0.3284, 0.4468], ["O", 0.0696, 0.9623, 0.3191], ["O", 0.8962, 0.5001, 0.4059], ["O", 0.7092, 0.5957, 0.7005], ["Sc", 0.5174, 0.102, 0.3892], ["Sc", 0.826, 0.8811, 0.5481], ["O", 0.6469, 0.1123, 0.4491], ["O", 0.6984, 0.17, 0.7935], ["O", 0.663, 0.7584, 0.4849], ["Sc", 0.8055, 0.1749, 0.3116], ["Zr", 0.6601, 0.9208, 0.4318], ["O", 0.8786, 0.4499, 0.7245], ["Sc", 0.689, 0.4168, 0.3424], ["Sc", 0.3854, 0.9099, 0.6164], ["Sc", 0.2443, 0.4457, 0.7533], ["O", 0.9905, 0.3644, 0.3149], ["Zr", 0.2831, 0.8524, 0.2931], ["Sc", 0.8502, 0.8038, 0.6789], ["O", 0.6562, 0.8002, 0.6931], ["O", 0.8937, 0.1209, 0.7091], ["O", 0.3663, 0.0677, 0.4472], ["Sc", 0.8716, 0.2678, 0.744], ["Zr", 0.3626, 0.6777, 0.3847], ["O", 0.0248, 0.5655, 0.5163], ["O", 0.5136, 0.3999, 0.6343], ["O", 0.699, 0.6859, 0.5936], ["Zr", 0.7221, 0.5391, 0.5491], ["H", 0.6309, 0.1488, 0.2169], ["H", 0.2116, 0.595, 0.258], ["H", 0.6063, 0.6195, 0.2506], ["H", 0.6109, 0.2396, 0.2598], ["H", 0.2511, 0.7846, 0.9141], ["H", 0.6874, 0.1515, 0.8319], ["H", 0.0416, 0.3281, 0.8361], ["H", 0.4706, 0.599, 0.826]]}, "structure_after_r2scan": {"lattice_angstrom": [[11.424, 0.0, 0.0], [-5.712, 9.894, 0.0], [0.0, 0.0, 24.519]], "sites_fractional": [["W", 0.2061, 0.7113, 0.0623], ["Se", 0.8733, 0.3798, 0.9939], ["Se", 0.873, 0.378, 0.1303], ["W", 0.3733, 0.0452, 0.061], ["Se", 0.0391, 0.7116, 0.9945], ["Se", 0.0405, 0.7124, 0.131], ["W", 0.2061, 0.2112, 0.0617], ["Se", 0.8734, 0.8783, 0.9945], ["Se", 0.874, 0.8797, 0.1306], ["W", 0.3731, 0.5453, 0.0624], ["Se", 0.0398, 0.2122, 0.9935], ["Se", 0.0403, 0.2131, 0.13], ["W", 0.5405, 0.8776, 0.0614], ["Se", 0.2069, 0.5455, 0.994], ["Se", 0.2059, 0.5447, 0.1304], ["W", 0.54, 0.3793, 0.0622], ["Se", 0.2058, 0.0445, 0.9931], ["Se", 0.2093, 0.046, 0.129], ["W", 0.7063, 0.7119, 0.0627], ["Se", 0.3733, 0.379, 0.9941], ["Se", 0.3722, 0.3776, 0.1305], ["W", 0.874, 0.0462, 0.0619], ["Se", 0.5402, 0.7105, 0.9938], ["Se", 0.5396, 0.7125, 0.1306], ["W", 0.7064, 0.2123, 0.0615], ["Se", 0.3738, 0.8781, 0.9943], ["Se", 0.3745, 0.879, 0.1297], ["W", 0.8731, 0.5456, 0.0627], ["Se", 0.5403, 0.2134, 0.9934], ["Se", 0.5384, 0.2112, 0.1295], ["W", 0.0409, 0.879, 0.0624], ["Se", 0.7069, 0.546, 0.9944], ["Se", 0.7062, 0.5452, 0.131], ["W", 0.0397, 0.3787, 0.0618], ["Se", 0.7073, 0.0456, 0.9935], ["Se", 0.7058, 0.0447, 0.129], ["Sc", 0.4161, 0.4314, 0.3185], ["Zr", 0.1556, 0.9006, 0.7019], ["O", 0.1779, 0.1265, 0.4195], ["Zr", 0.0671, 0.5835, 0.7054], ["O", 0.2117, 0.7667, 0.6637], ["Sc", 0.1525, 0.5028, 0.4789], ["O", 0.6507, 0.9046, 0.5794], ["O", 0.4851, 0.0309, 0.5549], ["O", 0.3921, 0.5491, 0.5874], ["O", 0.2128, 0.8924, 0.5655], ["Zr", 0.7191, 0.9997, 0.6553], ["O", 0.5185, 0.457, 0.5097], ["O", 0.0772, 0.7327, 0.7576], ["Sc", 0.9557, 0.6605, 0.4637], ["Zr", 0.3461, 0.8958, 0.4931], ["O", 0.4239, 0.4204, 0.403], ["O", 0.2153, 0.7603, 0.8792], ["O", 0.3594, 0.6096, 0.4649], ["O", 0.3524, 0.1887, 0.5389], ["O", 0.2798, 0.502, 0.3376], ["O", 0.0926, 0.0784, 0.2252], ["O", 0.9502, 0.1219, 0.3313], ["O", 0.3757, 0.0433, 0.6704], ["O", 0.2726, 0.9506, 0.2377], ["O", 0.5246, 0.8804, 0.4922], ["O", 0.9431, 0.802, 0.4112], ["O", 0.5083, 0.9094, 0.6776], ["O", 0.7995, 0.172, 0.5974], ["Zr", 0.015, 0.5317, 0.3415], ["O", 0.7177, 0.3472, 0.5263], ["O", 0.7924, 0.8014, 0.291], ["O", 0.0724, 0.3248, 0.4314], ["Zr", 0.0225, 0.2023, 0.4971], ["O", 0.2296, 0.253, 0.7291], ["Sc", 0.3611, 0.3626, 0.5647], ["O", 0.5211, 0.3401, 0.2946], ["Zr", 0.5093, 0.0582, 0.7339], ["Zr", 0.6953, 0.4152, 0.6879], ["O", 0.0378, 0.3312, 0.7976], ["Zr", 0.1566, 0.9463, 0.3996], ["O", 0.3228, 0.7473, 0.5548], ["O", 0.8085, 0.0137, 0.487], ["Sc", 0.1174, 0.301, 0.3529], ["O", 0.5249, 0.6174, 0.2708], ["O", 0.6946, 0.5858, 0.3652], ["O", 0.2347, 0.3063, 0.5004], ["O", 0.4278, 0.7988, 0.3028], ["O", 0.2295, 0.6265, 0.7582], ["O", 0.6902, 0.1591, 0.6926], ["Sc", 0.4624, 0.7367, 0.733], ["Zr", 0.0609, 0.1313, 0.6833], ["O", 0.6771, 0.9848, 0.3562], ["O", 0.015, 0.0294, 0.5316], ["Sc", 0.1985, 0.4599, 0.6248], ["O", 0.1546, 0.5934, 0.4071], ["O", 0.0952, 0.7552, 0.3418], ["O", 0.6695, 0.1868, 0.2488], ["Zr", 0.9362, 0.0007, 0.2718], ["O", 0.1537, 0.8173, 0.4602], ["O", 0.8628, 0.2577, 0.4971], ["O", 0.1778, 0.0581, 0.6479], ["O", 0.4546, 0.8777, 0.782], ["Sc", 0.06, 0.7027, 0.5865], ["O", 0.9828, 0.7457, 0.6554], ["Sc", 0.4786, 0.7099, 0.5351], ["O", 0.245, 0.2593, 0.3099], ["Zr", 0.8938, 0.3759, 0.5676], ["Sc", 0.3678, 0.225, 0.6812], ["Zr", 0.2522, 0.7933, 0.8016], ["O", 0.294, 0.9737, 0.7674], ["O", 0.362, 0.5573, 0.6888], ["O", 0.1623, 0.6279, 0.2756], ["O", 0.7494, 0.9944, 0.2561], ["Zr", 0.6723, 0.0756, 0.5315], ["O", 0.5575, 0.289, 0.4181], ["Zr", 0.364, 0.2491, 0.4556], ["Zr", 0.5951, 0.5791, 0.4356], ["O", 0.5294, 0.2607, 0.7266], ["O", 0.0865, 0.3986, 0.698], ["O", 0.9074, 0.7123, 0.5418], ["O", 0.79, 0.463, 0.6144], ["O", 0.6978, 0.2365, 0.3556], ["O", 0.3201, 0.0168, 0.3414], ["O", 0.4017, 0.8665, 0.4066], ["Zr", 0.8893, 0.7268, 0.3358], ["O", 0.8769, 0.9541, 0.6295], ["O", 0.4267, 0.5781, 0.7896], ["O", 0.0512, 0.529, 0.6224], ["O", 0.1956, 0.2793, 0.6215], ["O", 0.5655, 0.7303, 0.383], ["Sc", 0.1789, 0.0456, 0.5658], ["Sc", 0.235, 0.0925, 0.2764], ["O", 0.8611, 0.5465, 0.3038], ["Zr", 0.6167, 0.826, 0.2994], ["Sc", 0.5426, 0.5879, 0.6527], ["O", 0.0787, 0.3718, 0.5503], ["O", 0.7483, 0.5611, 0.4688], ["O", 0.0027, 0.9438, 0.7217], ["Sc", 0.7464, 0.3154, 0.4467], ["O", 0.0576, 0.9502, 0.3196], ["O", 0.8853, 0.489, 0.4075], ["O", 0.6987, 0.5842, 0.7005], ["Sc", 0.5042, 0.0913, 0.3893], ["Sc", 0.8157, 0.8705, 0.5483], ["O", 0.636, 0.1, 0.4487], ["O", 0.6866, 0.1602, 0.7939], ["O", 0.6543, 0.749, 0.4855], ["Sc", 0.7969, 0.1635, 0.3126], ["Zr", 0.654, 0.9109, 0.4327], ["O", 0.8676, 0.4394, 0.7251], ["Sc", 0.6754, 0.4028, 0.3415], ["Sc", 0.3752, 0.8998, 0.6168], ["Sc", 0.2336, 0.435, 0.7542], ["O", 0.9791, 0.3521, 0.3177], ["Zr", 0.2724, 0.8407, 0.2948], ["Sc", 0.8393, 0.7915, 0.6791], ["O", 0.6451, 0.7889, 0.6931], ["O", 0.8834, 0.1107, 0.7095], ["O", 0.3546, 0.0574, 0.4478], ["Sc", 0.861, 0.2575, 0.7447], ["Zr", 0.3517, 0.668, 0.3855], ["O", 0.015, 0.5555, 0.5172], ["O", 0.5014, 0.3889, 0.6351], ["O", 0.6875, 0.6758, 0.594], ["Zr", 0.7098, 0.5276, 0.5493], ["H", 0.6463, 0.1411, 0.2138], ["H", 0.2132, 0.583, 0.2677], ["H", 0.5964, 0.6085, 0.2538], ["H", 0.6147, 0.2298, 0.2532], ["H", 0.2592, 0.7969, 0.9136], ["H", 0.6785, 0.1457, 0.8326], ["H", 0.0307, 0.3138, 0.8363], ["H", 0.4602, 0.5882, 0.8262]]}, "definitions": "The barrier for holes is the channel's valence edge less the insulator's, and that for electrons is the insulator's conduction edge less the channel's. By our own rule, the glass's valence edge passes over one filled level for every 20 anions, which in oxides usually puts it 0.2 to 0.7 eV under the highest, and with nitrogen can put it further. Its conduction edge passes over up to as many empty levels that are spread over fewer than ten atoms.", "run_times": ["r²SCAN and HSE06 on the channel in our DFT code, 2 runs (3 to 12 atoms): 24 to 45 s each on 16 vCPUs (AMD EPYC, Intel Xeon).", "melt, quench and vibrations of the glass with PET-MAD, 6 runs (99 atoms): 992 to 1,340 s each on 4 vCPUs (Intel Xeon).", "r²SCAN relaxation of the glass in our DFT code, 6 runs (99 atoms): 78 to 622 s each on 16 vCPUs (AMD EPYC, Intel Xeon).", "levels of the glass in our DFT code, once with HSE06 and twice with dielectric-dependent PBE0, 6 runs (99 atoms): 232 to 508 s each on 16 vCPUs (AMD EPYC, Intel Xeon).", "melt and quench of the film with PET-MAD, 16 runs (133 atoms): 1,274 to 2,651 s each on 4 vCPUs (AMD EPYC, Intel Xeon).", "relaxation of the sheet on the film with PET-MAD and D3, 16 runs (169 atoms): 392 to 756 s each on 4 vCPUs (AMD EPYC, Intel Xeon).", "r²SCAN+rVV10 relaxation of the stack in our DFT code, 16 runs (169 atoms): 79 to 287 s each on 16 vCPUs (AMD EPYC, Intel Xeon)."]}